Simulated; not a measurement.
{"formula": "LaSe", "space_group": "Fm-3m", "property": "relaxed structure and ground state", "method": {"name": "r²SCAN", "program": "dft", "in_general": "The crystal is relaxed with density functional theory in a plane-wave PAW code, using r²SCAN, a meta-GGA functional, with spin. DFT starts from a learned potential's guess (PET-MAD or PET-OMat) where that lies near the starting structure, and from the starting structure too where the guess goes far. A few collinear magnetic orders are tried wherever a moment survives, and the relaxation keeps the starting symmetry unless such an order lowers it. All this is at 0 K, for perfectly ordered crystals, without zero-point energy, spin–orbit coupling, a Hubbard U or long-range dispersion forces."}, "structure": {"cell": {"a": 6.106}, "sites": [["La", "4a", 0, 0, 0], ["Se", "4b", 0.5, 0.5, 0.5]], "relaxed_in": "r²SCAN", "starting_structure": "a measured one from the Crystallography Open Database", "before_relaxation": {"space_group": "Fm-3m", "cell": {"a": 6.044}, "sites": [["La", "4a", 0, 0, 0], ["Se", "4b", 0.5, 0.5, 0.5]]}}, "values": {"volume_Å3_per_atom": 28.46, "density_g_per_cm3": 6.36, "formation_energy_eV_per_atom": -2.256, "cohesive_energy_eV_per_atom": 5.49, "band_gap_eV": 0.0, "magnetic_order": "none"}, "measured": ["Measured at an unlisted temperature: a = 6.044 Å (Inorganic Materials (USSR) 5, 217, 1969; COD 1539378). The relaxed volume is 3.1% larger."], "notes_on_the_results": {"notes": ["Relaxed LaSe: space group Fm-3m, 2 atoms in the primitive cell, 28.46 Å³ per atom, 6.36 g/cm³", "Neighbours: La has 6 Se at 3.05 Å [LaSe₆ octahedron]. Se has 6 La at 3.05 Å.", "Formation energy: −2.256 eV per atom, from double hcp La (space group P6_3/mmc) and trigonal Se (space group P3_121).", "Magnetism: no moments. No lower state came from starting with parallel spins.", "Band gap (r²SCAN): none, so it is a metal. The density of states at the Fermi level, averaged over about 0.1 eV, is 0.64 per eV per atom."]}, "run_times": {"this_calculation": ["r²SCAN single point, 4 runs (2 atoms): from 3 s (1,024 k-points, light settings) to 5 s (1,024 k-points, spin-polarised, light settings) on 4 vCPUs, summing to 16 s.", "r²SCAN relaxation, 2 runs (2 atoms, 4 steps): 10 s (12×12×12 k-mesh) and 11 s (16×16×16 k-mesh) on 4 vCPUs.", "r²SCAN single point with band energies (2 atoms, 9×9×9 k-mesh, bands at 132 k-points): 3 s on 4 vCPUs (AMD EPYC).", "Together these used 2.7 vCPU-minutes."]}}